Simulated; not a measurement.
{"formula": "ScBr3", "space_group": "R-3", "property": "orbital make-up of the electronic states", "method": {"name": "r²SCAN+rVV10, with Löwdin's projections of the states", "program": "our DFT code", "known_error": "In our tests on 61 crystals, our DFT code and VASP agreed within 0.05 eV on a centre and 1 point on a share nine times in ten, but another choice of orbitals often changes a share by 10 to 60% of itself, and typically moves a centre by 0.1 eV, or by 0.3 for an early metal's d and 0.7 for a metal's p."}, "notes": ["Our DFT code projects the states on free atoms' orbitals, made orthogonal by Löwdin's method, and our own script averages over energy, so counts and shares are approximate.", "A shell's centre is the mean energy of the middle 80% of its filled states, over all its element's atoms, and its marks are the means around their 10% and 90% points. Its count includes its share of the bonds, so a formally empty shell has one too.", "Energies are from the valence-band top, and states are counted down to −17 eV. A shell may have gaps between its marks, so its centre is a mean and needn't be a level. Weight in a distant band can pull a mark far out, and the centre too.", "The shares of the highest filled and the lowest empty state are means over any states that are degenerate with them. Those within 0.3 eV can differ, since a flatter band nearby can outweigh that state.", "The rest of the states lies in shells that aren't named, such as most elements' outer s, or in no orbital, as between the atoms. Most metals' empty p shells aren't projected on, so their neighbours' counts and shares take in part of that weight.", "The d shell of Sc is wide enough to take in part of the neighbours' states, so its weight in the filled states can be too high.", "These states are calculated without spin–orbit coupling, which would split Br 4p.", "The remaining notes are on the crystal's structure and ground state.", "The gap of a halide in r²SCAN+rVV10 is typically 25 to 35% too narrow, by our tests."], "values": {"filled_shells": {"Sc 3d": {"electrons_per_atom": 1.5, "centre_eV": null, "lower_mark_eV": null, "upper_mark_eV": -0.8}, "Br 4p": {"electrons_per_atom": 5.4, "centre_eV": -1.53, "lower_mark_eV": -2.8, "upper_mark_eV": -0.4}}, "shares_within_0.3_eV_of_the_valence_band_top_percent": {"Br 4p": 97, "Sc 3d": 2, "the rest": 1}, "shares_within_0.3_eV_of_the_conduction_band_bottom_percent": {"Sc 3d": 88, "Br 4p": 9, "the rest": 3}, "shares_of_the_highest_filled_state_percent": {"Br 4p": 99, "the rest": 1}, "shares_of_the_lowest_empty_state_percent": {"Sc 3d": 86, "Br 4p": 11, "the rest": 3}}, "structure": {"cell": {"a": 6.655, "c": 18.726}, "sites": [["Sc", "6c", 0, 0, 0.1664], ["Br", "18f", 0.0007, 0.3504, 0.4187]], "relaxed_in": "r²SCAN+rVV10", "starting_structure": "a calculated one from the Materials Cloud three-dimensional crystals database, as copied in the data set Massive Atomic Diversity"}, "ground_state": {"method": "r²SCAN+rVV10", "program": "our DFT code", "energy_above_hull_meV_per_atom": 0, "magnetic_order": "none"}, "notes_on_the_results": {"notes": ["Part of Sc 3d lies far down, among the s bands, which pull its lower mark down to −8.9 eV, and can pull its centre too, which comes out at −2.09 eV, so neither is given as a value."]}, "run_times": {"this_property": ["Our DFT code, r²SCAN+rVV10 single point with density of states (8 atoms, 5×5×5 k-mesh, 10×10×10 k-mesh for the density of states): 18 s on 16 vCPUs (AMD EPYC)."]}}